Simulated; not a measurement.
{"formula": "V4GaSnC2", "space_group": "P-6m2", "property": "electric field gradients and quadrupole couplings", "method": {"name": "r²SCAN", "program": "dft", "known_error": "In our tests on 74 crystals, none a known magnet or with a U, 83 quadrupole couplings lay typically 10% from the measured ones, but small ones can be far off, and in four salts with nearly degenerate d orbitals Fe's Mössbauer splittings were mostly 1.6 to 3 times too large."}, "notes": ["The gradients are for atoms at rest. Vzz is the tensor's principal value of largest size. A coupling is the size of eQVzz/h, for the isotope's tabulated quadrupole moment Q (Stone, IAEA, INDC(NDS)-0833, 2021). A site's number counts its element's sites in the structure's order.", "Spin–orbit coupling is left out, which can move the gradients at and beside Sn. In our tests it moved some heavy elements' by next to nothing, and Bi's in Bi₂Se₃ by over half.", "The gradients are those of the magnetic state, whose order, uneven filling of the orbitals or slight distortion can give a site a gradient or an asymmetry that the structure's symmetry forbids. Where it makes a site's atoms differ, the largest is given. An NQR line leaves out the hyperfine field of that order, which would split it.", "The remaining notes are on the crystal's structure and ground state.", "r²SCAN puts grey tin, the reference for Sn, about 0.1 eV per atom too far below white tin, the metal (against the real difference in Mehl et al., arXiv:2010.07168). So a metal's formation energy can be about 0.1 eV too high for each Sn atom, as our fit to measured intermetallics also finds, with a wide scatter. That changes its energy above the hull only where elemental Sn is a competing phase."], "caution": "Some of these results are doubtful; see the notes after them.", "values": {"sites": {"V1": {"Vzz_1e21_V_per_m2": 0.74, "asymmetry": 0.01, "isotope": "51V", "quadrupole_coupling_size_MHz": 0.924, "highest_NQR_line_MHz": 0.198}, "V2": {"Vzz_1e21_V_per_m2": 0.33, "asymmetry": 0.12, "isotope": "51V", "quadrupole_coupling_size_MHz": 0.416, "highest_NQR_line_MHz": 0.089}, "Ga": {"Vzz_1e21_V_per_m2": -13.2, "asymmetry": 0.0, "Vzz_axis": "along c", "isotope": "69Ga", "quadrupole_coupling_size_MHz": 54.5, "highest_NQR_line_MHz": 27.2}, "Sn": {"Vzz_1e21_V_per_m2": -26.1, "asymmetry": 0.0}, "C": {"Vzz_1e21_V_per_m2": 0.12, "asymmetry": 0.06}}}, "structure": {"cell": {"a": 3.005, "c": 12.846}, "sites": [["V", "2g", 0, 0, 0.3249], ["V", "2h", "1/3", "2/3", 0.1604], ["Ga", "1a", 0, 0, 0], ["Sn", "1d", "1/3", "2/3", 0.5], ["C", "2i", "2/3", "1/3", 0.2428]], "relaxed_in": "r²SCAN", "starting_structure": "a calculated one, made by putting other elements into a structure from the Materials Project or the Crystallography Open Database and relaxing it with the learned potential PET-OMat"}, "ground_state": {"method": "r²SCAN", "program": "dft", "energy_above_hull_meV_per_atom": 46, "magnetic_order": "antiferromagnetic", "kind_of_order_is_decided_in_this_method": false}, "notes_on_the_results": {"notes": ["By Löwdin's projections, Ga's p orbital along the axis of Vzz holds 1.02 electrons, and the two across it 0.67 each on average. These counts move charge from anions to cations, so they compare only between sites with like neighbours, and to about 0.03 electron. In our tests such counts followed large changes of a gradient, but not always those of about 10%.", "At V1, V2, Sn and C, a coarser mesh of k-points may change the gradient by up to a quarter, or by 0.04 × 10²¹ V/m² where it is small.", "The remaining notes are on the crystal's structure and ground state.", "The magnetic order is undecided, since the lowest states are too close to rank with confidence. DFT often gives a metal weak moments that the real one lacks, so this one's may not be real."]}, "run_times": {"this_property": ["r²SCAN single point with electric field gradients, 2 runs (16 atoms, spin-polarised): 56 s (462 k-points) and 1.9 min (952 k-points) on 16 vCPUs (AMD EPYC).", "r²SCAN single point (16 atoms, 512 k-points, spin-polarised): 93 s on 16 vCPUs (AMD EPYC).", "Together these used 70 vCPU-minutes."]}}